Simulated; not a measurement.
{"formula": "Mg6ZrO8", "space_group": "Fm-3m", "property": "point defect", "of": {"defect": "N on O's site", "site": ["O", "8c", 0.25, 0.25, 0.25]}, "method": {"name": "HSE06 supercell at one k-point, with the atoms held where r²SCAN left them after a search in PBEsol, and corrected for its size", "program": "VASP 6.6.1, with our DFT code for the band gap and the permittivities, and pydefect 0.10.1 for the correction"}, "notes": ["Each charge's spin was chosen at a k-point that splits degenerate levels, and in PBEsol unless another came close there, so a higher one may be the true one. Only the nearest neighbours are listed, so longer bonds may be left out.", "The remaining notes are on the crystal's structure and ground state.", "The gap in r²SCAN is typically 20 to 30% too narrow, by our tests."], "caution": "Some of these results are doubtful; see the notes after them.", "structure": {"cell": {"a": 8.577}, "sites": [["Mg", "24d", 0, 0.25, 0.25], ["Zr", "4a", 0, 0, 0], ["O", "8c", 0.25, 0.25, 0.25], ["O", "24e", 0.2404, 0, 0]], "relaxed_in": "r²SCAN", "starting_structure": "a guess, made by putting other elements into a structure that a learned potential had relaxed, and scaling its cell"}, "values": {"host_band_gap_eV": 6.21, "stable_charges": [1, 0, -1], "transition_levels": [{"charges": "+1/0", "above_valence_band_eV": 0.88, "below_conduction_band_eV": 5.33}, {"charges": "0/-1", "above_valence_band_eV": 2.06, "below_conduction_band_eV": 4.15}]}, "ground_state": {"method": "r²SCAN", "program": "our DFT code", "energy_above_hull_meV_per_atom": 139, "magnetic_order": "none"}, "notes_on_the_results": {"notes": ["The perfect crystal gains by a distortion that a defect or a carrier set off in another calculation, so it is probably unstable at 0 K, and these numbers are for the undistorted form.", "Charges from +1 to −1 were calculated, in a supercell of 90 atoms whose images lie 10.5 Å apart. There, at one mean-value k-point, away from Γ, VASP relaxed eleven defect structures with PBEsol, and then, with r²SCAN, the best at each charge that the defect held. A relaxation stops, often at its first step in the second functional, once it is predicted to gain under 4 meV more in the first or 8 meV in the second, and that gain is counted. One that runs out of steps may have up to 50 meV left. The size correction (after Kumagai and Oba) uses a static permittivity of 12.2. Of two sites it is on the one that is lowest at a charge of −1, by 0.13 eV in PBEsol. Its other charges were started only there, and on another site its levels may differ.", "VASP then ran HSE06 on three of the defect's structures and on the perfect cell, with the atoms held. Those are the states that were stable in r²SCAN or might become so, and the hybrid hasn't tested any other charge. The valence-band top is the perfect cell's highest level, moved by r²SCAN's step from its k-point to the true top, and the gap of 6.2 eV is HSE06's by our DFT code.", "As the Fermi level rises through the gap, the defect's charge goes from +1 to 0, then −1. (+1/0) lies 0.88 eV above the valence-band top and 5.33 eV below the conduction-band bottom. (0/−1) lies 2.06 eV above the valence-band top and 4.15 eV below the conduction-band bottom.", "Counting from the valence-band top, the study from r²SCAN's energies, in the same gap, has (+1/0) at 1.04 eV; (0/−1) at 2.22 eV.", "At a charge of −1, it has 6 Mg at 2.09 Å, where O had 6 Mg at 2.14 Å. At a charge of 0, with one unpaired electron and 77% of the atoms' spin on one N, it has 6 Mg at 2.18 Å, where O had 6 Mg at 2.14 Å. At a charge of +1, with two unpaired electrons and 73% of the atoms' spin on one N, it has 6 Mg at 2.26 Å, where O had 6 Mg at 2.14 Å.", "HSE06 often makes so wide a gap too narrow, by a few tenths of an eV or, in the widest, by over 2 eV, so levels may lie further from one edge or both than is given, and one just inside the true gap may be missed."], "on_the_method": {"known_error": "Only two deep acceptors' levels were checked, which were 0.06 and 0.13 eV deeper than measured."}}, "run_times": {"this_property": ["Our DFT code, r²SCAN single point (15 atoms, 4×4×4 k-mesh): 4 s on 4 vCPUs (AMD EPYC).", "Our DFT code, HSE06 single point with band energies (15 atoms, 3×3×3 k-mesh, bands at 1 k-point): 13 s on 16 vCPUs (AMD EPYC).", "Our DFT code, r²SCAN single point with band energies (15 atoms, 5×5×5 k-mesh, bands at 4 k-points): 6 s on 4 vCPUs (AMD EPYC).", "Our DFT code, r²SCAN DFPT Γ-point phonons, permittivity and Born charges with their ground state (15 atoms, 4×4×4 k-mesh, further k-points of its own for the field's response): 17 s on 16 vCPUs (AMD EPYC).", "pydefect, finite-size charge corrections, 13 runs: 2 to 3 s each on 4 vCPUs, summing to 28 s.", "Its runs, timed or not, include those on the perfect crystal, and the semilocal search for the defect's structures."]}}